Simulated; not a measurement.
{"title": "HBr splitting its H–Br bond, from starts over Al and NH, on bare AlN(10-10) (after 1 HBr)", "sort": "an anion's further protonation", "process": "chemical etching, by neutral molecules or atoms in a vacuum, with no ions, light or solvent", "equation": "*NH + HBr(g) → Br (on 1 Al) + *NH–H", "notation": "A star marks an atom that is bound to the rest of the solid, a dot a dangling bond, and (g) one molecule or atom in the gas. A cation is written with every halogen that touches it, shared ones included, and without its other anions, so that isn't its valence.", "surface": "bare AlN(10-10). The surface had already been through *Al + *N + HBr(g) → *Al–Br + *N–H. Each earlier step gave the lowest such product that a search found, whatever its barrier.", "molecules": ["HBr, hydrogen bromide"], "series": [{"series": "A molecule parts over two of the surface's atoms (the etchant: HBr; the proton's relay: none; the earlier steps: 1 × HBr on one anion; the atoms to which its halves are drawn: a cation and NH)", "what_changes": "the surface and its site", "here": "bare AlN(10-10); Al and NH"}, {"series": "A molecule parts over two of the surface's atoms (the etchant: HX; the proton's relay: none; the surface: bare AlN(10-10); the earlier steps: 1 × HX on one N; the atoms to which its halves are drawn: Al and NH)", "what_changes": "the halogen X", "here": "Br"}], "method": {"slab": "The slab was cut from the bulk crystal, with 4 bilayers and a bare, relaxed back. The lowest 2 are held. For this record DFT relaxed all but the 48 held atoms of the slab's 98 (Al₄₈N₄₈HBr), in a periodic cell of 10.56 by 9.95 Å at 118° (0.93 nm²) that is 25 Å high. The cell's sides and the held atoms' places were set beforehand, with our DFT code, another plane-wave PAW code.", "dft": "Plane-wave PAW DFT in VASP 6.6.1, with a cutoff of 500 eV, the Γ point alone, Gaussian smearing of 0.01 eV and a dipole correction. Each gas is one molecule in a box, at the same cutoff. The PAW datasets are VASP's Al, Br_GW, H_GW and N_GW_new, whose projectors are applied in real space on slabs. Structures were converged on r²SCAN+rVV10's own forces, to 0.03 eV/Å unless a doubt says otherwise, by our optimiser, in which a learned potential only chooses the next point. Each energy is then a single point from a fresh start, with its total moment held at a whole number. Where a closed shell on a slab had orbitals that polarise easily, or a narrow gap, a start with opposed moments was tried too, and a triplet if that won, if the gap was narrow or, in r²SCAN+rVV10, if one atom had filled and empty levels close together. A molecule with a small gap was tried at other total moments. Other methods began from r²SCAN+rVV10's moments, and on a slab kept an open shell's total. The lowest state is given, and that search can miss a lower one. The values in HSE06-D3(BJ), rev-vdW-DF2 and RPBE are such single points on r²SCAN+rVV10's structures, and not those methods' own minima or saddles. RPBE has no dispersion term, so can put a state that dispersion binds, as it does a large adsorbed molecule, far too high. Short launches in RPBE start each run, seed its spins, and print the charges of r²SCAN+rVV10's orbitals, which they then hold still. Their energies and forces, of which VASP can warn, aren't used. HSE06's exact exchange is on VASP's coarser grid (PRECFOCK = Fast), which by an estimate puts about 1% of such cases off by 0.02 to 0.05 eV, or over 10% of a small value.", "search": "Paths were searched with the potential PET-MAD (PET-MAD-S 1.6, learned from r²SCAN without spin), with D3(BJ) added. From 6 choices of reacting atoms it relaxed 98 poses with the bonds half made, tried to climb from 7 of them to saddles, and drove the bonds from 10 other starts, and found 4 paths, repeats included. The choices were of these sorts: over two bonded atoms; over two atoms that aren't bonded. 4 of the lowest paths were then tried in DFT. The record gives one that runs downhill from the gas if there is one, and otherwise the lowest, preferring those without side reactions. Each saddle has a negative curvature in DFT, and was followed down on both sides. A lower path, or another reaction altogether, may exist. Any barrier between the gas and the path's start wasn't searched for in DFT. Beside those counts, a second search from 27 new starts, with another learned potential, offered DFT two further paths. DFT also relaxed an adsorbed form that an earlier search had met on this surface, for this step or another. That gave the adsorbed complex.", "zero_point_terms": "They are harmonic, from the vibrations of 11 atoms at and around the reacting bonds, with all the others held. DFT's are from central differences of 0.03 Å, which soften the turning of an X–H, so that a free H₂'s or HF's reads up to about 200i cm⁻¹. "}, "known_errors": ["This sort of step hasn't been checked against measurements. Where 17 saddles from the same search were set against experiments, mostly for small molecules on silicon and metals, r²SCAN+rVV10's energy from the gas was off by 0.38 eV on average (70% of their mean size), and too low in 16. These checks, and any counts of repeated searches, are from calculations in our DFT code, another code. The quickest 26 of 28 steps that were searched afresh in both codes had the same sort of outcome, though in one a search found only a part of the path. Their r²SCAN+rVV10 barriers and other energies differed by a mean 0.018 eV (under 2%), and by at most 0.05 eV but for two reaction energies (0.13 and 0.28 eV), whose searches probably found different products. The other 2 weren't compared.", "In a random 44 steps with a whole barrier, a harder search from another seed moved that by a mean 0.04 eV (3%), and lowered no highest saddle by over 0.05 eV, but in two it found only a barrier 0.3 or 0.5 eV (5 or 48%) higher. Of eight with a partial or stray path, it lowered one by 1.05 eV (75% of those barriers' mean). Of 11 with no barrier, it gave a saddle in one. ", "Energies are electronic ones, extrapolated to no smearing, with no zero-point, thermal or entropy terms and no spin–orbit coupling. They hold for this slab and coverage, and the slab's size wasn't varied for this case.", "A surface that earlier steps prepared may not be in its lowest form. "], "reacting_bonds": {"mechanism_searched": "The molecule's Br is drawn towards Al, but may end elsewhere. Its H goes to NH.", "site_and_mechanism": "over two atoms that aren't bonded", "bonds_to_form": ["N91–H100"], "bonds_to_break": ["Br99–H100"], "pairs_that_the_search_drew_together": ["Al86–Br99"]}, "outcome": "One saddle was found on the path.", "values": [{"quantity": "barrier", "definition": "The energy of the saddle less that of the adsorbed complex. The path itself starts 0.23 eV above the latter, and no barrier between those two was calculated.", "eV": {"r²SCAN+rVV10": 0.59, "HSE06-D3(BJ)": 0.58, "rev-vdW-DF2": 0.59, "RPBE": 0.61}, "agreement": "The slab's 3 methods with dispersion span 0.01 eV, or 2% of r²SCAN+rVV10's value.", "zero_point_term_to_add_eV": {"r²SCAN+rVV10": -0.04}}, {"quantity": "saddle's energy from the gas", "definition": "The energy of the saddle less that of the reactants apart. It's negative where the saddle lies below the gas's level.", "eV": {"r²SCAN+rVV10": -0.34, "HSE06-D3(BJ)": -0.41, "rev-vdW-DF2": -0.29, "RPBE": 0.25}, "agreement": "The slab's 3 methods with dispersion agree on the sign, and span 0.12 eV, or 35% of r²SCAN+rVV10's value. RPBE, without dispersion, has the opposite sign to r²SCAN+rVV10.", "zero_point_term_to_add_eV": {"r²SCAN+rVV10": -0.02}}, {"quantity": "reverse barrier", "definition": "The energy of the saddle less that of the path's end.", "eV": {"r²SCAN+rVV10": 1.97, "HSE06-D3(BJ)": 2.03, "rev-vdW-DF2": 1.82, "RPBE": 1.93}, "agreement": "The slab's 3 methods with dispersion span 0.21 eV, or 11% of r²SCAN+rVV10's value.", "zero_point_term_to_add_eV": {"r²SCAN+rVV10": -0.18}}, {"quantity": "adsorption energy", "definition": "The energy of the adsorbed complex less that of the reactants apart. It's negative where the gas binds, before it reacts. Only places near the reacting sites were searched.", "eV": {"r²SCAN+rVV10": -0.93, "HSE06-D3(BJ)": -0.99, "rev-vdW-DF2": -0.88, "RPBE": -0.36}, "agreement": "The slab's 3 methods with dispersion agree on the sign, and span 0.11 eV, or 12% of r²SCAN+rVV10's value. RPBE, without dispersion, has the same sign as r²SCAN+rVV10.", "zero_point_term_to_add_eV": {"r²SCAN+rVV10": 0.01}}, {"quantity": "reaction energy", "definition": "The energy of the path's end less that of the reactants apart. It's negative where the step releases energy. The product is the minimum in which this path ends, and may not be the lowest.", "eV": {"r²SCAN+rVV10": -2.31, "HSE06-D3(BJ)": -2.44, "rev-vdW-DF2": -2.11, "RPBE": -1.68}, "agreement": "The slab's 3 methods with dispersion agree on the sign, and span 0.33 eV, or 14% of r²SCAN+rVV10's value. RPBE, without dispersion, has the same sign as r²SCAN+rVV10.", "zero_point_term_to_add_eV": {"r²SCAN+rVV10": 0.16}}], "rate_constants": {"about": "log₁₀ of rates in s⁻¹ over one saddle at one site, by harmonic transition-state theory. Each takes its method's energies, and r²SCAN+rVV10's quantum vibrations of the atoms that the zero-point terms cover, with those under 50 cm⁻¹ raised to that. The spread is that of the methods with dispersion. It isn't the whole error, since tunnelling, other paths, anharmonic motion and the other atoms' entropy are left out. None is given where a barrier is too low for the theory, or from a molecule that the method binds by under 3kT. They haven't been checked against measurements, and aren't rates of growth or etching.", "tables": [{"of": "From the gas over the saddle. It's for a free site and an ideal gas at 1 Torr, and holds while adsorbed molecules mostly desorb again. None is given where they would mostly fill the site.", "rates": [{"celsius": 600, "log10_per_second": {"r²SCAN+rVV10": null, "HSE06-D3(BJ)": null, "rev-vdW-DF2": 4.5, "RPBE": 1.4}}]}, {"of": "From the adsorbed complex over the saddle. The molecule can desorb instead, so this doesn't rank gases by how readily they react.", "rates": [{"celsius": 25, "log10_per_second": {"r²SCAN+rVV10": 3.4, "HSE06-D3(BJ)": 3.5, "rev-vdW-DF2": 3.3, "RPBE": 3.0}, "spread_in_decades": 0.2}, {"celsius": 250, "log10_per_second": {"r²SCAN+rVV10": 7.6, "HSE06-D3(BJ)": 7.7, "rev-vdW-DF2": 7.6, "RPBE": 7.4}, "spread_in_decades": 0.1}, {"celsius": 600, "log10_per_second": {"r²SCAN+rVV10": 9.8, "HSE06-D3(BJ)": 9.9, "rev-vdW-DF2": 9.8, "RPBE": 9.7}, "spread_in_decades": 0.1}]}, {"of": "Backwards from the path's end over the saddle.", "rates": [{"celsius": 25, "log10_per_second": {"r²SCAN+rVV10": -17.5, "HSE06-D3(BJ)": -18.6, "rev-vdW-DF2": -15.0, "RPBE": -16.8}, "spread_in_decades": 3.6}, {"celsius": 250, "log10_per_second": {"r²SCAN+rVV10": -4.3, "HSE06-D3(BJ)": -4.9, "rev-vdW-DF2": -2.9, "RPBE": -3.9}, "spread_in_decades": 2.0}, {"celsius": 600, "log10_per_second": {"r²SCAN+rVV10": 2.7, "HSE06-D3(BJ)": 2.4, "rev-vdW-DF2": 3.6, "RPBE": 3.0}, "spread_in_decades": 1.2}]}]}, "notes": ["A separate search over sites and conformers found no product of this equation alone that lies more than 0.05 eV below this path's."], "states": {"about": "All of these are r²SCAN+rVV10's, unless a key names another method. An atom's number is its place in the cell, and a bonded neighbour is any atom within about 1.3 times the sum of the covalent radii, which at a saddle can be a mere contact. Energies count from the surface before the step, with any arriving gas far away. An imaginary wavenumber is from DFT's curvature along a direction that the optimiser's model gave, so its size is roughly a lower limit. Stiff vibrations are the harmonic ones above 1300 cm⁻¹, of the atoms around the reacting bonds alone. A slab's gap and edges are those of the whole thin slab at its k-points, surface states and underside included, so they aren't the material's own. Where a molecule has no bound empty level, its LUMO is a state of its box. The dipole is the whole cell's, and is positive where its positive end is on top. Bader's charges are from VASP's smooth valence density, in basins that critic2 found, and in tests lay up to 0.23 e from those of our DFT code (about 6% of Si's, and 10% of H's). ", "in_order": [{"state": "the surface before the step", "is": "a minimum", "stiff_vibrations_per_cm": [3413], "bonded_neighbours_Å": {"Al86": "N92 1.74, N80 1.83, N82 1.83", "N91": "H98 1.02, Al76 1.88, Al74 1.88, Al85 1.91"}, "bader_charges_e": {"Al86": 2.33, "N91": -2.05}, "gap_eV": {"r²SCAN+rVV10": 2.97, "HSE06-D3(BJ)": 3.73}, "band_edges_from_the_vacuum_eV": {"r²SCAN+rVV10": {"highest_filled": -6.24, "lowest_empty": -3.27}, "HSE06-D3(BJ)": {"highest_filled": -6.75, "lowest_empty": -3.02}}, "dipole_e_Å": -0.31}, {"state": "the arriving gas", "is": "a molecule of HBr", "lengths_Å": {"Br99–H100": 1.42}, "stiff_vibrations_per_cm": [2650], "bonded_neighbours_Å": {"Br99": "H100 1.42", "H100": "Br99 1.42"}, "bader_charges_e": {"Br99": -0.13, "H100": 0.13}, "homo_lumo_gap_eV": {"r²SCAN+rVV10": 6.77, "HSE06-D3(BJ)": 7.31}}, {"state": "the adsorbed complex", "is": "a minimum off the path, the lowest that was found with the gas whole, which may lie at another site", "energy_eV": -0.93, "lengths_Å": {"Br99–H100": 1.57, "Br99–Al87": 2.53, "H100–Br97": 1.88}, "stiff_vibrations_per_cm": [1354, 3432], "bonded_neighbours_Å": {"Al87": "N93 1.79, N83 1.87, N81 1.88, Br99 2.53", "Br97": "Al85 2.40", "Br99": "H100 1.57, Al87 2.53", "H100": "Br99 1.57"}, "bader_charges_e": {"Al87": 2.38, "Br97": -0.66, "Br99": -0.45, "H100": 0.27, "sum over the atoms from the gas": -0.17}, "gap_eV": {"r²SCAN+rVV10": 2.98, "HSE06-D3(BJ)": 3.75}, "dipole_e_Å": -0.03, "other_bonds_since_the_reactants": "Al87–Br99 formed"}, {"state": "the path's start", "is": "a minimum", "energy_eV": -0.71, "lengths_Å": {"N91–H100": 3.21, "Br99–H100": 1.44, "Al86–Br99": 2.66}}, {"state": "the saddle", "is": "a saddle", "energy_eV": -0.34, "lengths_Å": {"N91–H100": 1.68, "Br99–H100": 1.54, "Al86–Br99": 2.52}, "angles_deg": {"Br99–H100–N91": 176}, "imaginary_wavenumber_per_cm": 239, "stiff_vibrations_per_cm": [1681, 3222], "bonded_neighbours_Å": {"Al86": "N92 1.77, N82 1.88, N80 1.88, Br99 2.52", "N91": "H98 1.03, Al76 1.92, Al74 1.92, Al85 2.01", "Br99": "H100 1.54, Al86 2.52", "H100": "Br99 1.54"}, "bader_charges_e": {"Al86": 2.38, "N91": -2.0, "Br99": -0.4, "H100": 0.28, "sum over the atoms from the gas": -0.12}, "gap_eV": {"r²SCAN+rVV10": 2.86, "HSE06-D3(BJ)": 3.64}, "dipole_e_Å": -0.18}, {"state": "the path's end", "is": "a minimum", "energy_eV": -2.31, "lengths_Å": {"N91–H100": 1.03, "Br99–H100": 2.35, "Al86–Br99": 2.32}, "stiff_vibrations_per_cm": [1594, 3222, 3407], "bonded_neighbours_Å": {"Al86": "N92 1.85, N82 1.92, N80 1.92, Br99 2.32", "N91": "H98 1.02, H100 1.03, Al76 1.89, Al74 1.89", "Br99": "Al86 2.32", "H100": "N91 1.03"}, "bader_charges_e": {"Al86": 2.39, "N91": -1.76, "Br99": -0.79, "H100": 0.45, "sum over the atoms from the gas": -0.33}, "gap_eV": {"r²SCAN+rVV10": 3.21, "HSE06-D3(BJ)": 3.99}, "dipole_e_Å": -0.49, "other_bonds_since_the_reactants": "Al85–N92 formed, and Al85–N91 parted"}]}, "structures": {"about": "Positions in Å of the reacting groups and the atoms that hold them, with the vacuum along +z. The minima and saddles are r²SCAN+rVV10's. The slab is periodic in its plane, so two bonded atoms may be printed a cell apart.", "the path's start": "Al74 -0.04 -0.03 14.02; Al76 2.78 1.48 14.02; N80 -0.88 1.66 14.01; N82 1.85 3.11 14.01; Al85 2.55 -1.48 14.91; Al86 0.13 3.05 14.70; N91 1.66 0.19 14.81; N92 -0.70 4.60 14.81; H98 1.54 0.42 15.80; Br99 0.27 2.69 17.33; H100 0.90 1.44 17.67", "the saddle": "Al74 -0.04 -0.03 14.05; Al76 2.79 1.48 14.05; N80 -0.86 1.67 14.01; N82 1.83 3.11 14.02; Al85 2.61 -1.60 14.88; Al86 0.11 3.09 14.76; N91 1.67 0.18 14.90; N92 -0.72 4.65 14.77; H98 1.81 0.00 15.91; Br99 0.52 2.23 17.09; H100 1.06 1.20 16.09", "the path's end": "Al74 -0.07 0.03 14.05; Al76 2.75 1.54 14.05; N80 -0.89 1.75 14.02; N82 1.78 3.17 14.02; Al85 3.02 -2.36 15.03; Al86 0.07 3.16 14.91; N91 1.52 0.45 14.98; N92 -0.79 4.78 14.70; H98 1.94 -0.34 15.47; Br99 0.32 2.69 17.17; H100 1.23 1.00 15.81"}, "run_times": ["search for the lowest product with the learned potential PET-MAD and D3(BJ), 2 runs (98 to 100 atoms): 168 to 225 s each on 16 vCPUs (AMD EPYC).", "r²SCAN+rVV10 relaxation in VASP, with the learned potential PET-MAD choosing the steps (96 atoms): 227 s on 16 vCPUs (AMD EPYC).", "r²SCAN+rVV10 single point in VASP, after a rough start in RPBE, 12 runs (96 to 100 atoms): 139 to 228 s each on 32 vCPUs (AMD EPYC, Intel Xeon).", "r²SCAN+rVV10 relaxation of a molecule in VASP, with the learned potential PET-MAD choosing the steps (2 atoms): 61 s on 8 vCPUs (AMD EPYC).", "r²SCAN+rVV10 single point of a molecule in VASP, after a rough start in RPBE (2 atoms): 95 s on 8 vCPUs (AMD EPYC).", "r²SCAN+rVV10 relaxation in VASP, with the learned potential PET-MAD choosing the steps, 8 runs (98 to 100 atoms): 103 to 523 s each on 32 vCPUs (AMD EPYC, Intel Xeon).", "relaxations with the learned potential PET-MAD and D3(BJ) (98 atoms): 146 s on 8 vCPUs (AMD EPYC).", "search for the step's paths with the learned potential PET-MAD and D3(BJ) (100 atoms): 2,715 s on 16 vCPUs (AMD EPYC).", "starts for a second search with the learned potential PET-MAD and D3(BJ) (100 atoms): 232 s on 8 vCPUs (AMD EPYC).", "searches for saddles and their ends with a learned potential, and not DFT (100 atoms): 75 s on one shared H100.", "single points on a second search's paths with the learned potential PET-MAD and D3(BJ) (100 atoms): 61 s on 4 vCPUs (Intel Xeon).", "r²SCAN+rVV10 search for saddles and their ends in VASP, with the learned potential PET-MAD choosing the steps (100 atoms): 1,635 s on 32 vCPUs (AMD EPYC).", "rev-vdW-DF2 single point of a molecule in VASP, after a rough start in RPBE (2 atoms): 32 s on 8 vCPUs (AMD EPYC).", "RPBE single point of a molecule in VASP, after a rough start in RPBE (2 atoms): 15 s on 8 vCPUs (AMD EPYC).", "HSE06-D3(BJ) single point of a molecule in VASP, after a rough start in RPBE (2 atoms): 23 s on 8 vCPUs (AMD EPYC).", "rev-vdW-DF2 single point in VASP, after a rough start in RPBE, 4 runs (98 to 100 atoms): 109 to 166 s each on 16 vCPUs (AMD EPYC, Intel Xeon).", "RPBE single point in VASP, after a rough start in RPBE, 4 runs (98 to 100 atoms): 86 to 119 s each on 16 vCPUs (AMD EPYC, Intel Xeon).", "HSE06-D3(BJ) single point in VASP, after a rough start in RPBE, 4 runs (98 to 100 atoms): 204 to 345 s each on 32 vCPUs (AMD EPYC).", "r²SCAN+rVV10 force constants by finite differences in VASP, 4 runs (98 to 100 atoms): 2,478 to 3,484 s each on 32 vCPUs (AMD EPYC, Intel Xeon).", "r²SCAN+rVV10 force constants by finite differences in VASP (2 atoms): 238 s on 8 vCPUs (AMD EPYC)."]}